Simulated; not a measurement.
{"formula": "Cr3O4", "space_group": "I4_1/amd", "property": "phonon spectrum", "method": {"name": "harmonic phonons by finite displacements in r²SCAN+U", "program": "The DFT code for the forces and phonopy 4.13 for the interpolation, with our own scripts for the force constants and sums", "known_error": "In our tests of r²SCAN on magnetic insulators, mostly with a U, the highest optical frequency at Γ, without any longitudinal shift, was typically 1% from the measured one and at worst 35% (17 crystals), and the entropy, which lacks the spins' part, up to 22% too low (4)."}, "notes": ["The force constants are from frozen waves at 4 distinct wavevectors, on a superlattice that is at least 11 Å across.", "Its magnetic state has less symmetry than its space group, as has any distortion that comes with it, which can split modes, and where it makes two kinds of one named point, the softer is listed.", "The LO–TO splitting is from Born charges and ε∞ found by perturbation theory with PBEsol+U, on the crystal as relaxed in PBEsol+U, with a U of 2.8 eV on Cr, so the longitudinal modes and the highest frequency are less sure than the rest.", "The optical frequencies at Γ are without the shift of the longitudinal modes.", "The sums over the modes are given whether or not the crystal survives to each temperature, and leave out anharmonicity, thermal expansion and the spins' part.", "An instability between the calculated wavevectors could be missed, as could a weak one to a uniform strain.", "The Debye temperature is that of a Debye spectrum with the same mean frequency, and can lie far from the usual one, which rests on the sound waves.", "The dispersion's lines are in the reciprocal axes of the conventional cell, and run from Γ up to the wave that doubles the primitive cell. A point with * is interpolated, which is least sure for the lowest branches, and can make a real mode imaginary. At ζ = 0 the longitudinal modes have their shift for that direction.", "Wavevectors q are in the reciprocal axes of the conventional cell.", "The remaining notes are on the crystal's structure and ground state.", "In our tests on oxides, the gap in r²SCAN with a U missed measured ones by 0.5 eV on average, and was about as often too wide as too narrow.", "r²SCAN+U can choose the wrong magnetic order, or give one to a crystal that really has none."], "caution": "The crystal's structure or ground state is in some doubt; see the notes after the results.", "values": {"has_imaginary_modes": false, "highest_frequency_cm-1": 664, "optical_frequencies_at_gamma_cm-1": [99, 116, 180, 206, 206, 216, 216, 220, 220, 293, 296, 345, 345, 362, 410, 410, 421, 422, 428, 441, 454, 454, 463, 464, 472, 472, 475, 494, 501, 501, 505, 546, 546, 561, 561, 604, 617, 634, 653], "highest_longitudinal_frequency_at_gamma_cm-1": 657, "frequencies_at_zone_boundary_cm-1": {"q = (1/2, 0, 1/2)": [73, 103, 114, 136, 157, 184, 200, 202, 219, 242, 256, 264, 268, 288, 293, 328, 335, 392, 415, 424, 426, 435, 447, 454, 456, 460, 467, 473, 477, 489, 498, 516, 525, 537, 541, 553, 572, 579, 619, 621, 648, 660], "q = (1/2, 1/2, 0)": [76, 76, 141, 141, 182, 182, 215, 215, 256, 256, 267, 267, 270, 270, 287, 287, 333, 333, 427, 427, 438, 438, 455, 455, 459, 459, 467, 467, 478, 478, 521, 521, 538, 538, 556, 556, 589, 589, 602, 602, 633, 633], "q = (0, 0, 1)": [119, 119, 144, 144, 161, 161, 207, 207, 229, 229, 249, 249, 254, 254, 298, 298, 382, 382, 422, 422, 428, 428, 452, 452, 455, 455, 464, 464, 476, 476, 512, 512, 539, 539, 556, 556, 558, 558, 621, 621, 646, 646]}, "dispersion_cm-1": {"(ζ, 0, 0)": {"ζ = 0": [0, 0, 0, 99, 116, 180, 206, 206, 216, 216, 220, 220, 293, 296, 345, 346, 362, 410, 410, 421, 422, 428, 441, 454, 458, 463, 464, 472, 475, 494, 495, 501, 505, 519, 546, 552, 561, 604, 617, 634, 645, 653], "ζ = 1/2*": [89, 100, 108, 129, 163, 192, 199, 215, 215, 220, 220, 257, 275, 307, 312, 317, 319, 390, 417, 423, 429, 440, 443, 453, 456, 458, 467, 470, 472, 494, 505, 518, 533, 535, 539, 548, 568, 589, 603, 630, 641, 651], "ζ = 1": [119, 119, 144, 144, 161, 161, 207, 207, 229, 229, 249, 249, 254, 254, 298, 298, 382, 382, 422, 422, 428, 428, 452, 452, 455, 455, 464, 464, 476, 476, 512, 512, 539, 539, 556, 556, 558, 558, 621, 621, 646, 646]}, "(ζ, ζ, 0)": {"ζ = 0": [0, 0, 0, 99, 116, 180, 206, 206, 216, 216, 220, 220, 293, 296, 345, 346, 362, 410, 410, 421, 422, 428, 441, 454, 458, 463, 464, 472, 475, 494, 495, 501, 505, 519, 546, 552, 561, 604, 617, 634, 645, 653], "ζ = 1/4*": [65, 69, 98, 130, 150, 189, 198, 202, 214, 224, 230, 240, 284, 306, 324, 327, 336, 390, 420, 421, 425, 436, 443, 455, 457, 464, 465, 470, 479, 491, 492, 510, 526, 528, 551, 554, 575, 594, 611, 623, 634, 650], "ζ = 1/2": [76, 76, 141, 141, 182, 182, 215, 215, 256, 256, 267, 267, 270, 270, 287, 287, 333, 333, 427, 427, 438, 438, 455, 455, 459, 459, 467, 467, 478, 478, 521, 521, 538, 538, 556, 556, 589, 589, 602, 602, 633, 633]}, "(0, 0, ζ)": {"ζ = 0": [0, 0, 0, 116, 152, 180, 206, 206, 216, 216, 220, 220, 293, 296, 345, 345, 379, 410, 410, 421, 422, 428, 441, 454, 454, 463, 464, 472, 472, 475, 494, 501, 501, 546, 546, 561, 561, 574, 617, 634, 652, 657], "ζ = 1/2*": [87, 87, 98, 116, 166, 190, 190, 208, 208, 210, 230, 230, 282, 293, 331, 331, 375, 395, 418, 419, 419, 439, 448, 451, 457, 457, 459, 472, 472, 480, 501, 509, 509, 539, 539, 569, 569, 573, 624, 635, 639, 662], "ζ = 1": [119, 119, 144, 144, 161, 161, 207, 207, 229, 229, 249, 249, 254, 254, 298, 298, 382, 382, 422, 422, 428, 428, 452, 452, 455, 455, 464, 464, 476, 476, 512, 512, 539, 539, 556, 556, 558, 558, 621, 621, 646, 646]}}, "density_of_states": {"bin_width_cm-1": 40, "percent_of_modes": [0, 2, 4, 4, 6, 8, 6, 6, 4, 2, 10, 17, 7, 9, 5, 6, 3]}, "mean_frequency_cm-1": 389, "mean_frequency_by_element_cm-1": {"Cr": 275, "O": 474}, "debye_temperature_of_the_mean_frequency_K": 746, "widest_gap_cm-1": 0, "zero_point_energy_meV_per_atom": 72.3, "vibrational_free_energy_meV_per_atom": {"50 K": 72, "100 K": 71, "200 K": 65, "298 K": 52, "600 K": -23, "1000 K": -178}, "vibrational_entropy_J_per_K_mol_atoms": {"50 K": 0.7, "100 K": 3.0, "200 K": 9.6, "298 K": 16.0, "600 K": 30.7, "1000 K": 42.8}, "isochoric_heat_capacity_J_per_K_mol_atoms": {"50 K": 1.7, "100 K": 5.7, "200 K": 13.7, "298 K": 18.4, "600 K": 23.0, "1000 K": 24.2}, "isochoric_specific_heat_at_298_K_J_per_g_K": 0.585, "mean_on_site_force_constant_N_per_m": {"Cr": 287, "O": 226}, "rms_displacement_along_one_axis_at_298_K_Å": {"Cr": 0.07, "O": 0.069}, "rms_displacement_along_one_axis_at_0_K_Å": {"Cr": 0.04, "O": 0.051}, "rms_displacement_by_axis_at_298_K_Å": {"Cr": {"c": 0.087, "perpendicular to c": 0.06}, "O": {"c": 0.073, "perpendicular to c": 0.067}}}, "structure": {"origin_choice": 2, "cell": {"a": 6.201, "c": 7.571}, "sites": [["Cr", "4a", 0, 0.75, 0.125], ["Cr", "8d", 0, 0, 0.5], ["O", "16h", 0, 0.0443, 0.2391]], "relaxed_in": "r²SCAN+U (U = 1 eV on Cr)", "starting_structure": "a calculated one from the Open Quantum Materials Database"}, "ground_state": {"method": "r²SCAN+U", "program": "dft", "energy_above_hull_meV_per_atom": 81, "magnetic_order": "antiferromagnetic", "kind_of_order_is_decided_in_this_method": false}, "notes_on_the_results": {"notes": ["The zone's boundary is listed only where a wave doubles the cell. The softest mode there has 87% of its kinetic energy on Cr and 13% on O, and moves the atoms mostly along c. Cr moves furthest.", "The spectrum has no gap wider than 6 cm⁻¹.", "The forces are those of its calculated antiferromagnetic order at 0 K.", "The remaining notes are on the crystal's structure and ground state.", "The lowest calculated mixture of competing phases rests on the fitted energy of Cr, with which that metal's compounds are usually off by 0.1 eV for each of its atoms, and seldom by over 0.3. Alloys and other metal-rich compounds of Cr are left out in r²SCAN+U, and one of them might lower the mixture.", "The magnetic order is undecided, since the states that were compared may fill their orbitals differently.", "In its magnetic order, a distortion shifts atoms by up to 0.03 Å, which is averaged out in the structure that is given."]}, "run_times": {"this_property": ["r²SCAN+U single point (14 atoms, 6×6×6 k-mesh, spin-polarised): 45 s on 4 vCPUs (Intel Xeon).", "r²SCAN+U single point, 59 runs (spin-polarised): from 18 s (14 atoms, 6×6×6 k-mesh) to 3.0 min (28 atoms, 108 k-points) on 16 vCPUs, summing to 65 min.", "PBEsol+U single point, 5 runs (14 atoms, spin-polarised): from 11 s (45 k-points, light settings) to 48 s (7×7×7 k-mesh) on 4 vCPUs (Intel Xeon), summing to 1.7 min.", "PBEsol+U search for the lowest filling of the orbitals, 2 runs (14 atoms, 16 k-points, spin-polarised, light settings): 9 to 19 s each on 4 vCPUs (Intel Xeon).", "PBEsol+U relaxation (14 atoms, 75 k-points, spin-polarised, 6 steps): 48 s on 4 vCPUs (Intel Xeon).", "PBEsol+U single point with band energies, 2 runs (14 atoms, 7×7×7 k-mesh, spin-polarised): 24 s (bands at 65 k-points) and 30 s (bands at 96 k-points) on 16 vCPUs (Intel Xeon).", "PBEsol+U DFPT permittivity and Born charges with their ground state (14 atoms, 5×5×5 k-mesh, further k-points of its own for the field's response, spin-polarised): 93 s on 16 vCPUs (Intel Xeon).", "phonopy, phonon spectrum and thermal properties from given force constants (14 atoms): 6 s on 4 vCPUs (AMD EPYC).", "phonopy, phonon density of states from given force constants (14 atoms): 4 s on 4 vCPUs (AMD EPYC).", "phonopy, phonon dispersion from given force constants (14 atoms): 2 s on 4 vCPUs (AMD EPYC).", "Together these used 18 vCPU-hours."]}}